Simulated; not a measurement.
{"formula": "Li8PbO6", "space_group": "R-3", "property": "point defect", "of": {"defect": "N on O's site"}, "method": {"name": "r²SCAN supercell at one k-point, searched from several starting structures in PBEsol, corrected for its size, and set against HSE06's band edges", "program": "VASP 6.6.1, with our DFT code for the band edges and the permittivity, and pydefect 0.10.1 for the correction", "known_error": "Twenty-four acceptors' levels were 0.26 eV from measured ones on average, and mostly too deep; formation energies were 0.5 eV off for Schottky and Frenkel pairs, nearly all in halides, and a like calculation of neutral oxygen vacancies was 0.8 eV off."}, "notes": ["Charges from +3 to −1 were calculated, in a supercell of 90 atoms whose images lie 9.9 Å apart. There, at one mean-value k-point, away from Γ, VASP relaxed 22 defect structures with PBEsol, and then, with r²SCAN, the best at each charge that the defect held. A relaxation stops, often at its first step in the second functional, once it is predicted to gain under 4 meV more in the first or 8 meV in the second, and that gain is counted. One that runs out of steps may have up to 50 meV left. The size correction (after Kumagai and Oba) uses a static permittivity of 11.9 to 12.2 by axis.", "N₂ and O₂ are taken as no richer than at 1000 K and 1 bar, and all else is at 0 K.", "The remaining notes are on the crystal's structure and ground state.", "The gap in r²SCAN is typically 20 to 30% too narrow, by our tests."], "caution": "Some of these results are doubtful; see the notes after them.", "values": {"host_band_gap_eV": 4.08, "stable_charges": null, "transition_levels": [{"charges": "+3/+1", "above_valence_band_eV": null, "below_conduction_band_eV": null}, {"charges": "+1/0", "above_valence_band_eV": null, "below_conduction_band_eV": null}, {"charges": "0/-1", "above_valence_band_eV": 2.5, "below_conduction_band_eV": 1.58}], "formation_energy_with_fermi_level_at_valence_band_top_eV": {"+3": null, "+1": null, "0": 4.81, "-1": 7.31}, "formation_energy_with_fermi_level_in_mid_gap_eV": 4.81, "growth_for_these_energies": {"favours_the_defect": "most", "chemical_potentials_from_elements_at_0_K_eV": {"N": -1.03, "O": -1.4}, "in_equilibrium_with": ["N₂ gas at 1000 K and 1 bar", "solid Li₂O from the Materials Project", "solid PbO from the Materials Project"]}, "unpaired_electrons": {"+3": null, "+1": null, "0": 1, "-1": 0}, "capture_of_a_carrier": {"charge_before": -1, "captures": "hole", "zero_phonon_line_eV": 2.5, "relaxation_energy_eV": 1.05, "mean_phonon_energy_meV": 66, "huang_rhys_factor": 15.9, "classical_barrier_to_nonradiative_capture_eV": 0.5, "emission_peak_if_radiative_eV": 1.45, "emission_width_at_300_K_eV": 0.67}}, "structure": {"cell": {"a": 5.521, "c": 15.626}, "sites": [["Li", "6c", 0, 0, 0.3491], ["Li", "18f", 0.0199, 0.3712, 0.8787], ["Pb", "3a", 0, 0, 0], ["O", "18f", 0.0083, 0.3559, 0.7507]], "relaxed_in": "r²SCAN", "starting_structure": "a measured one from the Crystallography Open Database"}, "ground_state": {"method": "r²SCAN", "program": "our DFT code", "energy_above_hull_meV_per_atom": 0, "magnetic_order": "none"}, "notes_on_the_results": {"notes": ["Aligned by the mean electrostatic potential, HSE06's valence-band top lies 0.76 eV below r²SCAN's, and its conduction-band bottom 0.23 eV above r²SCAN's, whose gap is 3.10 eV with the supercell's settings. These values leave out spin–orbit coupling, which widens the ground state's gap by 0.02 eV. Unless it is said below, a deep level stays put while those edges move, so its depth changes by that edge's shift.", "A charge between +3 and +1 may be stable too.", "At a charge of −1, it has 6 Li at 1.89 to 2.22 Å and 1 Pb at 2.11 Å, where O had 5 Li at 1.87 to 2.12 Å and 1 Pb at 2.19 Å. At a charge of 0, with one unpaired electron and 81% of the atoms' spin on one N, it has 5 Li at 1.95 to 2.23 Å and 1 Pb at 2.19 Å, where O had 5 Li at 1.87 to 2.12 Å and 1 Pb at 2.19 Å. At a charge of +1, with two unpaired electrons and 77% of the atoms' spin on one N, it has 5 Li at 1.99 to 2.42 Å and 1 Pb at 2.32 Å, where O had 5 Li at 1.87 to 2.12 Å and 1 Pb at 2.19 Å. At a charge of +3, it has 2 O at 1.42 Å, 1 Li at 2.13 Å and 1 Pb at 2.17 Å, where O had 5 Li at 1.87 to 2.12 Å and 1 Pb at 2.19 Å (of which 4 Li are now 2.23 to 4.00 Å away), and lies 1.9 Å off the site.", "At a charge of −1 the defect can capture a hole from the valence-band top, which frees 2.50 eV. The atoms then move, by 1.8 amu^½ Å in mass-weighted distance, and give 1.05 eV to phonons, so the emission peaks at 1.45 eV. Of that relaxation, 0.44 eV is the correction for the cell's size, mostly for the ions' polarisation beyond it. The motion and its forces are only those within the cell. By the forces that set off that motion, the phonons' mean energy is 66 meV, and so the Huang–Rhys factor is 16. That makes the band 0.62 eV wide at half its height in the cold, and 0.67 eV at 300 K. The two states' parabolas cross 0.50 eV up, which is the classical barrier to capture without light. Any error in HSE06's gap passes into these energies. Stiff modes rule the phonons' mean energy, so the Huang–Rhys factor is a lower bound. The hole is taken from its band's edge, though by this method it first traps itself in this crystal, by 0.64 eV, which would lower the zero-phonon line by as much. In our tests in GaN, this method's emission peaks were 0.15 to 0.9 eV too low.", "This method gives each carrier all of its band edge's move from r²SCAN to HSE06, or none of it, though a carrier may really take a part. Carriers that several atoms near the defect share are given none, which may leave the calculated state too low at a charge of +2 and +1. So the energy at a charge of +2 turns on that, and isn't settled.", "These numbers aren't settled, and are only for information. With the Fermi level at the valence-band top, the formation energy came out at 3.11 eV at a charge of +2.", "The size correction reaches 1.8 eV, so the energy at a charge of +3 is less sure. Each charge's spin was chosen at a k-point that splits degenerate levels, and in PBEsol unless another came close there, so a higher one may be the true one. Only the nearest neighbours are listed, so longer bonds may be left out. In such a compound of Pb, HSE06's gap may be too wide as well as too narrow, and the levels' depths err with it. The edges' error also passes into the formation energies of charged states, and of those with a shallow or localised carrier.", "With two or more holes, this defect may have a lower structure than the search found, since the atoms around it can then bond or move in more ways than were tried. So the values that this is likeliest to change aren't given, and the others are for the structures that were found."]}, "run_times": {"this_property": ["Our DFT code, r²SCAN single point (15 atoms, 4×4×4 k-mesh): 6 s on 4 vCPUs (AMD EPYC).", "Our DFT code, HSE06 single point with band energies (15 atoms, 50 k-points, bands at 2 k-points): 29 s on 16 vCPUs (AMD EPYC).", "Our DFT code, r²SCAN single point with band energies (15 atoms, 196 k-points, bands at 4 k-points): 7 s on 4 vCPUs (AMD EPYC).", "Our DFT code, r²SCAN DFPT Γ-point phonons, permittivity and Born charges with their ground state (15 atoms, 4×4×4 k-mesh, further k-points of its own for the field's response): 15 s on 16 vCPUs (AMD EPYC).", "pydefect, finite-size charge corrections, 25 runs: 2 to 3 s each on 4 vCPUs, summing to 54 s.", "Its runs, timed or not, include those on the perfect crystal, and any on an element, but not those behind its hull of competing phases."]}}